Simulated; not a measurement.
{"formula": "Mo5B2P", "space_group": "I4/mcm", "property": "shifts of the vibrations at Γ with pressure", "method": {"name": "harmonic modes at Γ, from force constants by perturbation theory in r²SCAN, in cells with 2% less and more volume, with the shape and atoms relaxed", "program": "The DFT code, with our own scripts for the modes and their slopes", "known_error": "In our only test on a metal, Sb, the slope was nearly twice the measured one, while in 14 insulators without moments, half of 62 measured slopes, all under 10 cm⁻¹ per GPa, were met within 0.4."}, "notes": ["A Grüneisen parameter is −d ln ν/d ln V, and a slope is that times the frequency over the bulk modulus, both at zero pressure and 0 K.", "In our tests, two codes' Grüneisen parameters differed by up to 0.15 for lines above 170 cm⁻¹, and mostly by up to 0.4 for those from 90 to 150, and none under 90 was compared. For a line near 90 cm⁻¹ that pressure softens fast, they were −5.9 and −4.4.", "In our tests on 20 non-magnetic metals in r²SCAN, 1.5 times the k-points along each axis changed the highest line's Grüneisen parameter by 3% or less in 18, and by 10 and 14% in the other two.", "The k-points can move a metal's low modes far: in our tests a denser mesh raised one by half in one metal, and made a large imaginary one real in another."], "caution": "Some of these results are doubtful; see the notes after them.", "values": {"highest_mode_slope_cm-1_per_GPa": 3.1, "highest_mode_gruneisen_parameter": 1.48, "least_gruneisen_parameter_of_modes_from_50_cm-1": 0.9, "modes": [{"frequency_cm-1": 100, "symmetry": "A2u", "allowed_in": "infrared", "gruneisen_parameter": 4.2, "slope_cm-1_per_GPa": 1.4, "kinetic_energy_and_motion": "Mo 99%"}, {"frequency_cm-1": 126, "symmetry": "B1g", "allowed_in": "Raman", "gruneisen_parameter": 3.4, "slope_cm-1_per_GPa": 1.5, "kinetic_energy_and_motion": "Mo 99%"}, {"frequency_cm-1": 135, "symmetry": "B2u", "allowed_in": "neither Raman nor infrared", "gruneisen_parameter": 3.5, "slope_cm-1_per_GPa": 1.6, "kinetic_energy_and_motion": "Mo 100%"}, {"frequency_cm-1": 136, "symmetry": "B1u", "allowed_in": "neither Raman nor infrared", "gruneisen_parameter": 3.5, "slope_cm-1_per_GPa": 1.7, "kinetic_energy_and_motion": "Mo 99%"}, {"frequency_cm-1": 146, "symmetry": "A1u", "allowed_in": "neither Raman nor infrared", "gruneisen_parameter": 2.7, "slope_cm-1_per_GPa": 1.4, "kinetic_energy_and_motion": "Mo 100%"}, {"frequency_cm-1": 155, "symmetry": "Eg", "allowed_in": "Raman", "gruneisen_parameter": 1.7, "slope_cm-1_per_GPa": 0.9, "kinetic_energy_and_motion": "Mo 100%"}, {"frequency_cm-1": 158, "symmetry": "A2g", "allowed_in": "neither Raman nor infrared", "gruneisen_parameter": 0.9, "slope_cm-1_per_GPa": 0.5, "kinetic_energy_and_motion": "Mo 86%"}, {"frequency_cm-1": 163, "symmetry": "A1g", "allowed_in": "Raman", "gruneisen_parameter": 2.7, "slope_cm-1_per_GPa": 1.5, "kinetic_energy_and_motion": "Mo 98%"}, {"frequency_cm-1": 168, "symmetry": "B1u", "allowed_in": "neither Raman nor infrared", "gruneisen_parameter": 2.3, "slope_cm-1_per_GPa": 1.4, "kinetic_energy_and_motion": "Mo 97%"}, {"frequency_cm-1": 169, "symmetry": "Eu", "allowed_in": "infrared", "gruneisen_parameter": 1.4, "slope_cm-1_per_GPa": 0.8, "kinetic_energy_and_motion": "Mo 95%"}, {"frequency_cm-1": 173, "symmetry": "Eg", "allowed_in": "Raman", "gruneisen_parameter": 2.23, "slope_cm-1_per_GPa": 1.3, "kinetic_energy_and_motion": "Mo 99%"}, {"frequency_cm-1": 176, "symmetry": "B2g", "allowed_in": "Raman", "gruneisen_parameter": 2.07, "slope_cm-1_per_GPa": 1.3, "kinetic_energy_and_motion": "Mo 100%"}, {"frequency_cm-1": 191, "symmetry": "A2u", "allowed_in": "infrared", "gruneisen_parameter": 2.01, "slope_cm-1_per_GPa": 1.3, "kinetic_energy_and_motion": "Mo 95%"}, {"frequency_cm-1": 196, "symmetry": "Eu", "allowed_in": "infrared", "gruneisen_parameter": 1.42, "slope_cm-1_per_GPa": 1.0, "kinetic_energy_and_motion": "Mo 98%"}, {"frequency_cm-1": 201, "symmetry": "Eg", "allowed_in": "Raman", "gruneisen_parameter": 2.05, "slope_cm-1_per_GPa": 1.4, "kinetic_energy_and_motion": "Mo 87%"}, {"frequency_cm-1": 219, "symmetry": "Eu", "allowed_in": "infrared", "gruneisen_parameter": 1.88, "slope_cm-1_per_GPa": 1.4, "kinetic_energy_and_motion": "Mo 98%"}, {"frequency_cm-1": 228, "symmetry": "B2g", "allowed_in": "Raman", "gruneisen_parameter": 2.08, "slope_cm-1_per_GPa": 1.6, "kinetic_energy_and_motion": "Mo 98%"}, {"frequency_cm-1": 234, "symmetry": "Eu", "allowed_in": "infrared", "gruneisen_parameter": 2.02, "slope_cm-1_per_GPa": 1.6, "kinetic_energy_and_motion": "Mo 96%"}, {"frequency_cm-1": 248, "symmetry": "A1u", "allowed_in": "neither Raman nor infrared", "gruneisen_parameter": 2.29, "slope_cm-1_per_GPa": 2.0, "kinetic_energy_and_motion": "Mo 100%"}, {"frequency_cm-1": 254, "symmetry": "A1g", "allowed_in": "Raman", "gruneisen_parameter": 2.05, "slope_cm-1_per_GPa": 1.8, "kinetic_energy_and_motion": "Mo 99%"}, {"frequency_cm-1": 291, "symmetry": "A2g", "allowed_in": "neither Raman nor infrared", "gruneisen_parameter": 2.77, "slope_cm-1_per_GPa": 2.8, "kinetic_energy_and_motion": "P 87%"}, {"frequency_cm-1": 307, "symmetry": "A2u", "allowed_in": "infrared", "gruneisen_parameter": 2.42, "slope_cm-1_per_GPa": 2.6, "kinetic_energy_and_motion": "P 89%"}, {"frequency_cm-1": 358, "symmetry": "Eg", "allowed_in": "Raman", "gruneisen_parameter": 2.38, "slope_cm-1_per_GPa": 3.0, "kinetic_energy_and_motion": "P 87%"}, {"frequency_cm-1": 362, "symmetry": "Eu", "allowed_in": "infrared", "gruneisen_parameter": 2.35, "slope_cm-1_per_GPa": 3.0, "kinetic_energy_and_motion": "P 86%"}, {"frequency_cm-1": 487, "symmetry": "Eu", "allowed_in": "infrared", "gruneisen_parameter": 1.45, "slope_cm-1_per_GPa": 2.5, "kinetic_energy_and_motion": "B 96%; shifts B₂ groups"}, {"frequency_cm-1": 496, "symmetry": "A1g", "allowed_in": "Raman", "gruneisen_parameter": 1.5, "slope_cm-1_per_GPa": 2.6, "kinetic_energy_and_motion": "B 97%; stretches B–B"}, {"frequency_cm-1": 506, "symmetry": "B2g", "allowed_in": "Raman", "gruneisen_parameter": 1.53, "slope_cm-1_per_GPa": 2.7, "kinetic_energy_and_motion": "B 98%; stretches B–B"}, {"frequency_cm-1": 537, "symmetry": "A2u", "allowed_in": "infrared", "gruneisen_parameter": 1.54, "slope_cm-1_per_GPa": 2.9, "kinetic_energy_and_motion": "B 95%; shifts B₂ groups"}, {"frequency_cm-1": 538, "symmetry": "Eg", "allowed_in": "Raman", "gruneisen_parameter": 1.48, "slope_cm-1_per_GPa": 2.8, "kinetic_energy_and_motion": "B 98%; turns B₂ groups"}, {"frequency_cm-1": 542, "symmetry": "B1u", "allowed_in": "neither Raman nor infrared", "gruneisen_parameter": 1.53, "slope_cm-1_per_GPa": 2.9, "kinetic_energy_and_motion": "B 96%; shifts B₂ groups"}, {"frequency_cm-1": 590, "symmetry": "B1g", "allowed_in": "Raman", "gruneisen_parameter": 1.5, "slope_cm-1_per_GPa": 3.1, "kinetic_energy_and_motion": "B 99%; turns B₂ groups"}, {"frequency_cm-1": 594, "symmetry": "Eu", "allowed_in": "infrared", "gruneisen_parameter": 1.51, "slope_cm-1_per_GPa": 3.1, "kinetic_energy_and_motion": "B 94%; shifts B₂ groups"}, {"frequency_cm-1": 604, "symmetry": "A2g", "allowed_in": "neither Raman nor infrared", "gruneisen_parameter": 1.48, "slope_cm-1_per_GPa": 3.1, "kinetic_energy_and_motion": "B 99%; turns B₂ groups"}], "bulk_modulus_GPa": 289, "percent_change_of_axes_for_1_percent_of_volume": {"a": 0.3, "c": 0.41}}, "structure": {"cell": {"a": 5.972, "c": 11.091}, "sites": [["Mo", "4c", 0, 0, 0], ["Mo", "16l", 0.1664, 0.6664, 0.14], ["B", "8h", 0.3818, 0.8818, 0], ["P", "4a", 0, 0, 0.25]], "relaxed_in": "r²SCAN", "starting_structure": "a calculated one from the Materials Cloud three-dimensional crystals database, as copied in the data set Massive Atomic Diversity"}, "ground_state": {"method": "r²SCAN", "program": "dft", "energy_above_hull_meV_per_atom": 0, "magnetic_order": "none"}, "notes_on_the_results": {"notes": ["If it's really a metal, free electrons largely hide the infrared lines.", "In its harmonic spectrum, by frozen waves, a mode at Γ or on the zone's boundary is too soft, beside the calculation's noise, to be sure of its frequency or that it's real."]}, "run_times": {"this_property": ["r²SCAN relaxation in a fixed cell, 5 runs (16 atoms, 432 k-points): from 9 s (1 step) to 15 s (3 steps) on 16 vCPUs (AMD EPYC), summing to 65 s.", "r²SCAN DFPT Γ-point phonons with their ground state, 3 runs (16 atoms, 432 k-points): 17 to 26 min each on 16 vCPUs (AMD EPYC), summing to 63 min.", "Together these used 17 vCPU-hours."]}}